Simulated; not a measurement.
{"formula": "TiGaSb", "space_group": "P4/nmm", "property": "optical response and colour of a metal", "method": {"name": "r²SCAN", "program": "dft", "known_error": "In our tests on 21 metals, its reflectance near 633 nm missed the measured one by 4 percentage points in the median, but by 19 to 28 in copper, TiN and AuAl₂, and in an earlier test by 38 in VN."}, "notes": ["The spectrum is that of independent particles, without local fields or spin–orbit coupling. The free electrons' damping isn't calculated, but taken as 0.1 eV. The transitions between bands are smeared by 0.1 eV, and their lifetimes, which would smooth peaks and dips, are left out.", "A reflectance is a flat surface's at normal incidence, and the colour is that of its mirror reflection in daylight. They and ε are means over polarisations. The film is free-standing and has that mean ε, and the sunlight is AM1.5G. The sphere is far smaller than the wavelength, and a value for a range is a mean over photon energy. The dip is the lowest clear local minimum from 390 to 750 nm, and its place is only rough.", "These are the figures of the magnetic order that is given, and can change much with that order. The plasma energy and colour can be far off if the moments are false.", "The lowest plasmon is taken as the first energy at which ε₁ rises through zero with an ε₂ under 2, or under 5 if that zero is sharp. The strongest peak of energy loss can lie far higher. Over 8 eV ε₁ often grazes zero, so the plasmon can be many eV wide, and another zero could have counted. Its energy hasn't been tested against measurement."], "caution": "The crystal's structure or ground state is in some doubt; see the notes after the results.", "values": {"unscreened_plasma_energy_of_free_electrons_eV": 4.3, "least_unscreened_plasma_energy_over_polarisations_eV": 2.82, "polarisation_of_plasmon_and_onset": "across c", "lowest_plasmon_eV": 16.53, "interband_onset_eV": null, "reflectance_percent": {"450 nm": 52, "550 nm": 48, "633 nm": 44, "650 nm": 43}, "permittivity_at_633_nm": {"ε1": 7.2, "ε2": 16}, "dip_in_reflectance": {"wavelength_nm": 670, "reflectance_percent": 43}, "interband_ε2": {"0.5 eV": 59, "0.75 eV": 35, "1 eV": 25, "1.25 eV": 24, "1.5 eV": 18, "2 eV": 16, "3 eV": 23, "5 eV": 12}, "colour_CIELAB": {"L*": 74, "a*": -2, "b*": -5, "C*": 5}, "sunlight_absorbed_by_an_opaque_piece_percent": 45, "daylight_through_a_10_nm_film_percent": 24, "width_of_hyperbolic_range_eV": 0.0, "absorption_of_a_small_sphere_in_water_um2_per_um3": {"400 to 700 nm": 10, "700 to 1350 nm": 7.0}, "mean_interband_ε2_from_800_to_2500_nm": 29}, "structure": {"origin_choice": 2, "cell": {"a": 3.773, "c": 8.12}, "sites": [["Ti", "2c", 0.25, 0.25, 0.2627], ["Ga", "2a", 0.75, 0.25, 0], ["Sb", "2c", 0.25, 0.25, 0.6366]], "relaxed_in": "r²SCAN", "starting_structure": "a calculated one from the Alexandria database"}, "ground_state": {"method": "r²SCAN", "program": "dft", "energy_above_hull_meV_per_atom": 127, "magnetic_order": "ferromagnetic", "kind_of_order_is_decided_in_this_method": false}, "notes_on_the_results": {"notes": ["The free electrons' plasma energy is 4.30 eV (4.9 across c and 2.8 along c). The plasmon is given for light polarised across c, where the crystal conducts best. That polarisation's ε₁ first rises through zero at 1.64 eV, but with an ε₂ of 13 that is too damped to count as a plasmon. The lowest zero that is sharp, or has little loss, is the plasmon at 16.53 eV.", "Up to 8 eV, the mean ε₂ of the transitions between bands has a local peak of 23 at 3.0 eV. For light polarised across c, the ε₂ of the transitions between bands is already over 1 at 0.3 eV, the lowest energy that is looked at, so no onset is given. A clear window, in which it stays under 1 just above the plasmon, is looked for only where the plasmon lies under 5 eV.", "At 633 nm, by axis, ε is 7.4 + 12i across c and 6.9 + 24i along c. Depending on the polarisation, it reflects 39% across c and 53% along c, a contrast of 14 points.", "Between 0.5 and 5 eV, a small sphere of it in water absorbs with its most prominent peak at 1.68 eV, where its cross-section for each volume is 11 μm² per μm³ and ε is 1.1 + 12i for the polarisation that absorbs most. By 5 eV that cross-section has risen further, to 42. The sphere's plasmon needs ε₁ near −3.5 and a small ε₂.", "From 0.75 eV to 1.64 eV, ε₁ is negative for one polarisation and positive for another, and that is the widest of several such stretches. But to count as hyperbolic it has to be larger in size than ε₂ in both, and no such range is 0.05 eV wide. Within that stretch it comes nearest at 1.54 eV, where ε is −2.7 + 15i across c and 4.3 + 23i along c.", "The remaining notes are on the crystal's structure and ground state.", "The magnetic order is undecided, since the lowest states are too close to rank with confidence. DFT often gives a metal weak moments that the real one lacks, so this one's may not be real."]}, "run_times": {"this_property": ["r²SCAN single point with independent-particle optics (6 atoms, 768 k-points, 192-point k-mesh for the optics, 86 bands, k·p interpolation between the k-points, spin-polarised): 77 s on 4 vCPUs (Intel Xeon)."]}}